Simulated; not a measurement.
{"formula": "NbSbO4", "space_group": "Pna2_1", "property": "point defect", "of": {"defect": "Pm on Sb's site"}, "method": {"name": "HSE06 supercell at one k-point, with the atoms held where r²SCAN left them after a search in PBEsol, and corrected for its size, with the 4f electrons of Pm held in the core, as many as Pm³⁺ has", "program": "VASP 6.6.1, with our DFT code for the band gap and the permittivities, and pydefect 0.10.1 for the correction", "known_error": "This sort of defect wasn't checked systematically, but donors' levels deeper than 0.1 eV were 0.3 eV from measured ones on average, and anion vacancies' 0.5 eV; any level at which the 4f shell of Pm gains or loses an electron is missing, and so is any charge that needs one."}, "notes": ["Charges from +2 to −2 were calculated, in a supercell of 96 atoms whose images lie 11.1 Å apart. There, at one mean-value k-point, away from Γ, VASP relaxed 16 defect structures with PBEsol, and then, with r²SCAN, the best at each charge that the defect held. A relaxation stops, often at its first step in the second functional, once it is predicted to gain under 4 meV more in the first or 8 meV in the second, and that gain is counted. One that runs out of steps may have up to 50 meV left. The size correction (after Kumagai and Oba) uses a static permittivity of 28 to 127 by axis.", "The 4f electrons of Pm are held in the core, so any band edge, level or trapping that they would bring is left out.", "An electron that might trap itself beside it wasn't sought. Only the nearest neighbours are listed, so longer bonds may be left out.", "In such a compound of Nb, HSE06's gap may be too wide as well as too narrow, and the levels' depths err with it.", "The remaining notes are on the crystal's structure and ground state.", "The gap in r²SCAN is typically 20 to 30% too narrow, by our tests."], "caution": "Some of these results are doubtful; see the notes after them.", "structure": {"cell": {"a": 5.567, "b": 4.93, "c": 11.915}, "sites": [["Nb", "4a", 0.1066, 0.014, 0], ["Sb", "4a", 0.0405, 0.4521, 0.253], ["O", "4a", 0.0768, 0.7025, 0.4361], ["O", "4a", 0.138, 0.2188, 0.5373], ["O", "4a", 0.1474, 0.8343, 0.8359], ["O", "4a", 0.1729, 0.1667, 0.1462]], "relaxed_in": "r²SCAN", "starting_structure": "a measured one from the Crystallography Open Database"}, "values": {"host_band_gap_eV": 3.73, "stable_charges": null, "transition_levels": [{"charges": "+1/0", "above_valence_band_eV": null, "below_conduction_band_eV": null}]}, "ground_state": {"method": "r²SCAN", "program": "our DFT code", "energy_above_hull_meV_per_atom": 0, "magnetic_order": "none"}, "notes_on_the_results": {"notes": ["VASP then ran HSE06 on two of the defect's structures and on the perfect cell, with the atoms held. Those are the states that were stable in r²SCAN or might become so, and the hybrid hasn't tested any other charge. The valence-band top is the perfect cell's highest level, moved by r²SCAN's step from its k-point to the true top, and the gap of 3.7 eV is HSE06's by our DFT code. These values leave out spin–orbit coupling, which narrows the ground state's gap by 0.02 eV.", "The study in r²SCAN has these doubts. A hole traps itself beside it by 0.49 eV, and in the perfect crystal by 0.43 eV, so the defect hardly binds it, and the energy and levels at a charge of +1 aren't counted. The hybrid ran only on its structures, so a level beside a charge of +1 isn't settled here either.", "As the Fermi level rises through the gap, the defect's charge seems to go from +1 to 0. (+1/0) isn't settled, and came out 0.46 eV above the valence-band top and 3.27 eV below the conduction-band bottom. No negative state was found to be stable in the gap.", "Counting from the valence-band top, the study from r²SCAN's energies, in the same gap, has (+1/0) at 0.49 eV. That study's energy at a charge of +1 isn't plain r²SCAN's, whose self-interaction tends to spread a carrier. The trapped hole's energy is taken from its orbital, as calculated in the same structure without that carrier. Not all of that study's levels are settled.", "At a charge of 0, it has 6 O at 2.29 to 2.52 Å, where Sb had 5 O at 2.02 to 2.51 Å, and lies 0.4 Å off the site. At a charge of +1, with one unpaired electron and 77% of the atoms' spin on one Sb and three O, it has 6 O at 2.31 to 2.51 Å, where Sb had 5 O at 2.02 to 2.51 Å, and lies 0.4 Å off the site.", "With self-interaction taken out, the study in r²SCAN traps a hole 0.49 eV from the valence-band top, at a charge of +1. Methods can differ by half an eV or more on such a carrier, even on one structure."]}, "run_times": {"this_property": ["Our DFT code, r²SCAN single point (24 atoms, 24 k-points): 15 s on 4 vCPUs (AMD EPYC).", "Our DFT code, HSE06 single point (24 atoms, 24 k-points): 84 s on 16 vCPUs (AMD EPYC).", "Our DFT code, HSE06 single point with band energies (24 atoms, 24 k-points, bands at 1 k-point): 95 s on 16 vCPUs (AMD EPYC).", "Our DFT code, r²SCAN single point with band energies (24 atoms, 64 k-points, bands at 4 k-points): 27 s on 4 vCPUs (AMD EPYC).", "Our DFT code, r²SCAN DFPT Γ-point phonons, permittivity and Born charges with their ground state (24 atoms, 24 k-points, further k-points of its own for the field's response): 3.2 min on 16 vCPUs (Intel Xeon).", "Our DFT code, r²SCAN DFPT Γ-point phonons with their ground state (24 atoms, 120 k-points): 7.3 min on 16 vCPUs (Intel Xeon).", "pydefect, finite-size charge corrections, 21 runs: 2 to 9 s each on 4 vCPUs (AMD EPYC), summing to 70 s.", "Its runs, timed or not, include those on the perfect crystal, and the semilocal search for the defect's structures."]}}